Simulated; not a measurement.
{"property": "binding energies and charge levels of a defect pair", "host": "zinc-blende GaAs", "formula": "GaAs", "space_group": "F-43m", "defect": "Cu on a site of Ga next to Zn on a site of Ga", "symbol": "Cu_Ga–Zn_Ga", "method": "The defects' values and the gaps are calculated by DFT, and not measured. The main ones are the hybrid HSE06's, with r²SCAN's beside them where those were obtained. The program is the DFT code (and for some runs version 0.2.0), a plane-wave PAW code, at 420 eV, with one mean-value k-point in each supercell. In every functional the cell is held at r²SCAN's lattice, and the host's sites and the distances between them are r²SCAN's. At each charge r²SCAN relaxed many starts in the small cell (sites, bonds made or broken, spins and random moves), and the best of those in the main cell. HSE06 then relaxed the best few at the charges that might be stable, with further starts where a carrier might settle on one atom. In the main cell the lowest states' energies add r²SCAN's change from that k-point to a 2×2×2 mesh. Charged cells have Kumagai and Oba's correction (Phys. Rev. B 89, 195205), by our own code, with the static permittivity. Band edges are the perfect crystal's in the same functional, a hybrid's from a coarse mesh plus r²SCAN's change to a fine one, and they aren't shifted to the measured gap. As a check of the size, r²SCAN's lowest structures were relaxed again in the large cell. There is no spin–orbit coupling, dispersion term or vibrational energy. Each run's spin is collinear and fixed. Open shells with no net spin were tried only on dangling bonds in a covalent crystal, or where some moments had turned over by themselves. Holes on separate anions were mostly tried only with parallel spins, so their net spin is undecided.", "known_error": "Against 60 measured levels of pairs, most of them in Si and none a deep one in an oxide, this method's HSE06 missed by 0.09 eV on average and by at most 0.42, so close levels or spins may be in the wrong order, and 14 of the 60 came out metastable or at or beyond a band's edge. Against 18 measured binding energies HSE06 missed by 0.21 eV on average and by at most 0.74, nearly always binding too strongly. Other functionals' values weren't checked against measurements. Levels in wide-gap oxides and nitrides are probably less sure, since they move with the share of exact exchange. The large cell moved about 95% of r²SCAN's levels and bindings by 0.09 eV or less, though it tends to move a layered host's further. Searching 61 defects again, with three times the random moves, found a lower state in HSE06 for 5 of them, by 0.2 to 0.5 eV, and at 7 of 183 stable charges.", "definitions": "The two parts are nearest neighbours of their kinds of site, and an interstitial lies beside its partner or on an atom beside it. A binding energy is the separate parts' energy less the pair's, so it's positive where they attract. At a fixed charge the parts share it in the cheapest way that their counted states allow, which may leave a hole (h⁺) or an electron (e⁻) to the crystal. At a given Fermi level each has its own stable charge, and electrons come and go at that level. A neutral defect is the lowest of its neutral state and its charged ones with their carriers given to the crystal, at the band's edge or self-trapped. Each charge has the lowest sites, shape and spin that were found for it, so a level may join states on unlike sites. Levels are thermodynamic. Stable charges, structures and unlabelled values are HSE06's. A level at or just beyond an edge is of a localised state, and may lie inside the real gap, above all where HSE06's is too narrow. Another functional's values are for the same charges, from its own valence band, and may lie outside its own gap. They're left out where no such state was obtained in it, or its lowest isn't counted. A state isn't counted if a carrier has over 30% of its weight spread on the far half of the atoms, so shallow, hydrogen-like levels are missing, and such a donor or acceptor shows as charged across the gap. Nor is one in which the host breaks down at an extreme charge, by joining its anions with more holes than the parts bring or by further atoms leaving their sites, though most that have a milder charge's shape do count, as do most pairs with v_O at +2. Such states weren't searched in full. A state's energy is its cell's less the perfect cell's, with its electrons exchanged at the valence band's top and no reservoir for its atoms. Its nearest atoms are in Å from its middle. An atom's moment is the spin in its share of the cell, which can be a neighbour's dangling bond's. A small v is a vacancy.", "notes_with_values_in_HSE06_unless_they_name_another_method": ["Some of these results are doubtful; see the notes after them."], "band_gap_eV": {"HSE06": 1.35, "r2SCAN": 0.96}, "binding_energies": {"at_fixed_charge": [{"reaction": "Cu_Ga(0) + Zn_Ga(-1) + h⁺ → Cu_Ga–Zn_Ga(0)", "binding_eV": {"HSE06": 0.13}}, {"reaction": "Cu_Ga(0) + Zn_Ga(-1) → Cu_Ga–Zn_Ga(-1)", "binding_eV": {"HSE06": -0.02, "r2SCAN": -0.05, "r2SCAN_in_the_large_cell": -0.03}}, {"reaction": "Cu_Ga(-1) + Zn_Ga(-1) → Cu_Ga–Zn_Ga(-2)", "binding_eV": {"HSE06": -0.2, "r2SCAN": -0.23, "r2SCAN_in_the_large_cell": -0.23}}, {"reaction": "Cu_Ga(-2) + Zn_Ga(-1) → Cu_Ga–Zn_Ga(-3)", "binding_eV": {"HSE06": -0.59, "r2SCAN": -0.56, "r2SCAN_in_the_large_cell": -0.56}}], "by_fermi_level_in_HSE06": [{"fermi_level": "the valence band's top", "reaction": "Cu_Ga(0) + Zn_Ga(-1) → Cu_Ga–Zn_Ga(0) + e⁻", "binding_eV": {"HSE06": 0.13}}, {"fermi_level": "mid-gap", "reaction": "Cu_Ga(-2) + Zn_Ga(-1) → Cu_Ga–Zn_Ga(-2) + e⁻", "binding_eV": {"HSE06": -0.39}}, {"fermi_level": "the conduction band's bottom", "reaction": "Cu_Ga(-2) + Zn_Ga(-1) → Cu_Ga–Zn_Ga(-3)", "binding_eV": {"HSE06": -0.59}}], "between_neutral_defects_in_HSE06": {"binding_eV": {"HSE06": 0.13}, "with_their_carriers_in_the_crystal": ["Zn_Ga(-1)"]}, "further_apart_in_r2SCAN": {"charge": -3, "about": "Some pairings beyond nearest neighbours, on the nearest pair's kinds of site, each relaxed once at its spin, with no search. A negative energy means that it's bound more strongly.", "pairings": [{"sites_apart_Å": 5.67, "energy_above_the_nearest_pair_eV": {"r2SCAN": -0.18}}]}}, "stable_charges_in_HSE06": [0, -1, -2, -3], "charge_transition_levels": [{"transition": "(0/-1)", "above_valence_band_eV": {"HSE06": 0.15, "r2SCAN": 0.15, "r2SCAN_in_the_large_cell": 0.12}, "below_conduction_band_in_HSE06_eV": 1.2}, {"transition": "(-1/-2)", "above_valence_band_eV": {"HSE06": 0.36, "r2SCAN": 0.34, "r2SCAN_in_the_large_cell": 0.35}, "below_conduction_band_in_HSE06_eV": 0.99}, {"transition": "(-2/-3)", "above_valence_band_eV": {"HSE06": 0.87, "r2SCAN": 0.76, "r2SCAN_in_the_large_cell": 0.75}, "below_conduction_band_in_HSE06_eV": 0.47}], "parts_alone": {"Cu_Ga": {"stable_charges_in_HSE06": [0, -1, -2], "charge_transition_levels": [{"transition": "(0/-1)", "above_valence_band_eV": {"HSE06": 0.18, "r2SCAN": 0.16, "r2SCAN_in_the_large_cell": 0.14}, "below_conduction_band_in_HSE06_eV": 1.17}, {"transition": "(-1/-2)", "above_valence_band_eV": {"HSE06": 0.49, "r2SCAN": 0.42, "r2SCAN_in_the_large_cell": 0.42}, "below_conduction_band_in_HSE06_eV": 0.86}]}, "Zn_Ga": {"stable_charges_in_HSE06": [-1], "charge_transition_levels": []}}, "states": [{"method": "HSE06, with r²SCAN's change to the finer mesh in its energy", "charge": 0, "stable_for_fermi_levels_eV": [0.0, 0.15], "net_spin_μB": 1, "structure": "One Zn lies on a 4-fold site of Ga, with 4 As at 2.43 to 2.51 Å. One Cu lies on a 4-fold site of Ga, with 4 As at 2.35 to 2.40 Å. Those two atoms are 3.93 Å apart. Its largest moments, in μB, are 0.16 on As and 0.13 on Cu.", "energy_eV": {"HSE06": -2372.883}, "of_which_Kumagai_Oba_correction_eV": 0, "nearest_atoms": ["Zn 0.00 -1.40 -1.38", "Cu 0.00 1.40 1.38", "As -1.35 2.76 0.02", "As 1.46 0.02 0.09", "As 1.46 2.70 2.76", "As -1.33 -0.02 2.79", "As -1.38 -0.01 -2.82", "As -1.37 -2.85 0.01", "As 1.46 -2.82 -2.79"]}, {"method": "HSE06, with r²SCAN's change to the finer mesh in its energy", "charge": -1, "stable_for_fermi_levels_eV": [0.15, 0.36], "net_spin_μB": 2, "structure": "One Zn lies on a 4-fold site of Ga, with 4 As at 2.44 to 2.47 Å. One Cu lies on a 4-fold site of Ga, with 4 As at 2.36 to 2.41 Å. Those two atoms are 3.96 Å apart. Its largest moments, in μB, are 0.32 on As, 0.30 on Cu, 0.20 on As and 0.19 on As.", "energy_eV": {"HSE06": -2372.735}, "of_which_Kumagai_Oba_correction_eV": 0.116, "nearest_atoms": ["Zn -1.39 0.00 1.41", "Cu 1.39 0.00 -1.41", "As 0.02 1.37 -2.76", "As 2.80 -1.42 -2.73", "As 0.08 -1.41 0.01", "As 2.80 1.33 0.02", "As -2.82 1.40 0.01", "As 0.00 1.39 2.85", "As -2.80 -1.44 2.83"], "next_state_found": {"method": "HSE06, with r²SCAN's change to the finer mesh in its energy", "higher_by_eV": {"HSE06": 0.0}, "net_spin_μB": 0, "structure": "One Cu lies on a 4-fold site of Ga, with 4 As at 2.37 to 2.39 Å. One Zn lies on a 4-fold site of Ga, with 4 As at 2.43 to 2.53 Å. Those two atoms are 3.88 Å apart."}}, {"method": "HSE06, with r²SCAN's change to the finer mesh in its energy", "charge": -2, "stable_for_fermi_levels_eV": [0.36, 0.87], "net_spin_μB": 1, "structure": "One Cu lies on a 4-fold site of Ga, with 4 As at 2.38 to 2.39 Å. One Zn lies on a 4-fold site of Ga, with 4 As at 2.44 to 2.48 Å. Those two atoms are 3.92 Å apart. Its largest moments, in μB, are 0.26 on As, 0.22 on Cu and 0.13 on As.", "energy_eV": {"HSE06": -2372.373}, "of_which_Kumagai_Oba_correction_eV": 0.377, "nearest_atoms": ["Cu -0.01 1.38 1.39", "Zn 0.01 -1.38 -1.39", "As -1.37 -0.01 2.75", "As 1.44 2.73 2.71", "As -1.36 2.75 -0.01", "As 1.44 0.05 0.03", "As -1.40 -2.84 -0.02", "As -1.40 -0.01 -2.85", "As 1.43 -2.82 -2.83"]}, {"method": "HSE06, with r²SCAN's change to the finer mesh in its energy", "charge": -3, "stable_for_fermi_levels_eV": [0.87, 1.35], "net_spin_μB": 0, "structure": "One Cu lies on a 4-fold site of Ga, with 4 As at 2.36 to 2.37 Å. One Zn lies on a 4-fold site of Ga, with 4 As at 2.40 to 2.46 Å. Those two atoms are 3.97 Å apart.", "energy_eV": {"HSE06": -2371.499}, "of_which_Kumagai_Oba_correction_eV": 0.812, "nearest_atoms": ["Cu -0.02 1.40 1.40", "Zn 0.02 -1.40 -1.40", "As 1.32 0.04 0.02", "As 1.33 2.78 2.77", "As -1.40 2.75 0.03", "As -1.41 0.03 2.75", "As 1.37 -2.85 -2.85", "As -1.45 -2.82 -0.02", "As -1.44 -0.02 -2.82"]}], "search": {"charges_tried": [-5, -4, -3, -2, -1, 0, 1, 2, 3], "r2SCAN_relaxations_in_the_small_cell": 320, "r2SCAN_relaxations_in_the_main_cell": 15, "HSE06_relaxations": 7}, "host_crystal": {"lattice": "relaxed in r²SCAN", "primitive_cell_Å": ["2.8335 -2.8335 0.0000", "-2.8335 0.0000 -2.8333", "2.8335 2.8335 0.0000"], "atoms_Å": ["Ga 0.0000 0.0000 0.0000", "As 1.4167 -1.4167 -1.4167"], "static_permittivity_in_r2SCAN_xx_yy_zz": [13.6, 13.6, 13.6], "supercells": {"small": {"atoms": 64, "nearest_image_Å": 11.3}, "main": {"atoms": 216, "nearest_image_Å": 17.0, "matrix": [[3, 6, 3], [3, 0, 3], [3, 0, -3]], "k_point": [0.23, -0.23, -0.25]}, "large": {"atoms": 440, "nearest_image_Å": 23.7}}}, "notes_on_the_results": {"notes_with_values_in_HSE06_unless_they_name_another_method": ["Cu_Ga–Zn_Ga(-1) has another spin within 0.1 eV, so its spin is undecided."]}, "run_times": ["search of many r²SCAN relaxations, four at a time, in the small cell, 13 runs (64 atoms): 637 to 2,847 s each on 16 vCPUs (AMD EPYC).", "r²SCAN relaxation, in the main cell: 72 s on 32 vCPUs (AMD EPYC).", "r²SCAN relaxation, in the main cell, 16 runs: 7 to 13 s each on one H100.", "HSE06 band edges, in the primitive cell (2 atoms): 15 s on 32 vCPUs (AMD EPYC).", "r²SCAN band edges, in the primitive cell, 2 runs (2 atoms): 6 to 25 s each on 32 vCPUs (AMD EPYC).", "HSE06 relaxation, in the main cell, 8 runs: 16 to 165 s each on one H100.", "r²SCAN single point, in the main cell on 2×2×2 k-points: 273 s on 32 vCPUs (AMD EPYC).", "r²SCAN single point, in the main cell on 2×2×2 k-points, 13 runs: 11 to 22 s each on one H100.", "r²SCAN single point, in the main cell, 6 runs: 5 to 9 s each on one H100.", "r²SCAN relaxation, in the large cell, 6 runs: 14 to 60 s each on one H100."]}